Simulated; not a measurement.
{"material": "Hf0.5Zr0.5O2 with Ca on 3.12% of the cation sites and Ta on 6.25% of the cation sites, stress-free", "series": ["Hf0.5Zr0.5O2 with 1 X on cation sites and 2 Ta on cation sites, in a cell of 32 formula units, stress-free: the element X changes", "Fluorite oxides with 1 Ca on cation sites and 2 Ta on cation sites, in a cell of 32 formula units, stress-free: the host changes", "Hf0.5Zr0.5O2 with n Ca on cation sites and 2n Ta on cation sites, in a cell of 32 formula units, stress-free: the number n changes"], "method": "Plane-wave PAW DFT in our DFT code, with static nuclei, in a neutral periodic cell of 32 formula units, Zr15Hf14Ta2CaO64. Structures were searched with the learned potential PET-MAD, which also proposed the steps, and relaxed on r²SCAN+rVV10's forces at the k-point (¼, ¼, ¼). Values in r²SCAN, PBEsol and LDA are each relaxed again in that functional, on its own lattice, and HSE06's are single points on the r²SCAN+rVV10 structures. Energies, gaps and charges are taken on four k-points that include Γ, after a search for lower electronic states, which also tries spin in the main method, and in the others if the gap is narrow. A gap is between the last filled and the first empty level there, a defect's included. The smooth cutoff is centred at 570 eV, or 510 eV in HSE06. The cell's edges are free and its angles held. The polar phase's long axis is a, its polar and spacer layers alternate along b, and its polar axis is c. Space groups are those of the pure oxides. The starting state was tested for a plateau by relaxing its atoms further, towards 0.001 eV/Å, and then its cell if they moved, and any fall of over 0.5 meV per formula unit was kept. The reversed states and any minimum on a route weren't tested so. The cations are in one fixed quasi-random arrangement. Coordinations are Hoppe's effective ones, with their weighted bond lengths. The dopants' and vacancies' sites aren't searched again in the reversed state, so it can differ in energy. Uniform reversal is a climbing elastic band on which the rows of anions along c are held in step, as is the ions' net shift along a and b. The atoms are otherwise free. A barrier is its top over the starting state. That top wasn't tested for a second unstable direction, so a lower way may lie beside it. The polarisation is half the charge that a reversal moves along c, by Berry phases. Those phases, and the images' and the reversed state's energies, are at (¼, ¼, ¼). The steepest slope is the field along c at which the band's own path would run downhill throughout. Nothing is relaxed in a field, so it only estimates the intrinsic coercive field. Real films switch by nuclei and moving walls, at lower fields. The free path holds no atoms, and its barrier depends on the cell's size. It was searched with PET-MAD, on which its way between the saddles rests. The other methods have only the saddle that is highest in the main one.", "known_errors": ["The checks against measurements give mean differences, for r²SCAN+rVV10 unless another method is named. Our marks were set beforehand. A value's is in brackets, and changes between compositions or stresses have to be within 50% of their size, with 80% going the right way.", "The polarisation by the tetragonal route, against spontaneous ones inferred from Y-doped HfO2 films: 12% off on 3 values (mark 20%). This met our marks.", "That polarisation, against √3 times the remanent one of (111) HfO2 films with Ce, Y or Zr: 2.1 times as large on 5 values (mark 20%); the changes are 46% off; 2 of 2 go the right way. This missed our marks. A remanent value counts only the part of a film that is polar and switches.", "The steepest slope of a uniform reversal's energy against its polarisation, on the route where it's least, against the coercive fields along c of (111) HfO2 films with Ce, Y or Zr: 7.7 times as large on 5 values (mark 50%). This missed our marks. Films switch by nuclei and moving walls.", "Barriers have no measured values. Other dopants weren't checked, nor the effects of vacancies or strain.", "VASP's r²SCAN+rVV10 differs by 4% on 22 barriers (of 74 meV per formula unit on average).", "In undoped crystals, on 24 barriers (of 106 meV per formula unit on average), the differences from the RPA are 5% for r²SCAN+rVV10, 7% for r²SCAN, 5% for PBEsol, 9% for LDA and 12% for HSE06.", "The free path is searched twice, the second time harder, and the lower sound one is kept. ", "Our DFT code warns that the Berry phases' mesh is coarse, but 2×2×4 k-points changed 15 polarisations by 0.3% at most.", "Another quasi-random arrangement of the dopants changed 48 uniform barriers by 11% on average, and 37 meV per formula unit at most."], "starting_state": {"r²SCAN+rVV10": {"a_b_c_A": [5.252, 5.037, 5.064], "volume_per_cation_site_A3": 33.49, "by_element": {"Ta": {"coordination": 6.7, "bond_A": 2.047, "bader_charge_e": 3.04}, "Hf": {"coordination": 6.7, "bond_A": 2.131, "bader_charge_e": 2.73}, "Zr": {"coordination": 6.7, "bond_A": 2.143, "bader_charge_e": 2.69}, "Ca": {"coordination": 6.8, "bond_A": 2.297, "bader_charge_e": 1.58}, "O": {"coordination": 3.4, "bond_A": 2.131, "bader_charge_e": -1.35}}, "mean_anion_shifts_from_fluorite_A": {"tetragonal_along_a": 0.354, "polar_along_c": 0.287, "antipolar_along_c": 0.285}}, "gap_eV": {"r²SCAN+rVV10": 4.16, "HSE06": 5.29}}, "uniform_reversal": {"by the tetragonal structure": {"motion": "The threefold oxygens go back through their fluorite sites, and the same layers end polar.", "barrier_meV_per_formula_unit": {"r²SCAN+rVV10": 55.7, "r²SCAN": 54.0, "PBEsol": 53.4, "LDA": 51.6, "HSE06": 52.2}, "polarisation_uC_per_cm2": {"r²SCAN+rVV10": 54.0, "r²SCAN": 52.0, "PBEsol": 54.6, "LDA": 57.0}, "steepest_slope_as_a_field_there_and_back_MV_per_cm": {"r²SCAN+rVV10": [13.3, 13.7], "r²SCAN": [12.3, 12.6], "PBEsol": [13.0, 13.7], "LDA": [13.1, 13.8]}, "reversed_state's_energy_meV_per_formula_unit": {"r²SCAN+rVV10": -4.1, "r²SCAN": -4.1, "PBEsol": -3.8, "LDA": -3.8}, "r²SCAN+rVV10": {"band": "It began as a straight one by the undistorted tetragonal structure, since a band by way of the relaxed tetragonal minimum was higher.", "anions'_mean_travel_against_the_cations_A": 0.575, "effective_charge_of_an_anion_over_that_travel_e": -1.96, "images": {"charge_switched_uC_per_cm2": [0.0, 7.2, 14.2, 22.2, 33.4, 41.8, 56.3, 72.0, 78.5, 86.1, 93.5, 100.7, 108.0], "energy_meV_per_formula_unit": [0.0, 7.8, 25.9, 45.7, 55.2, 52.4, 50.2, 55.8, 53.4, 42.2, 22.5, 3.9, -4.1], "largest_force_left_eV_per_A": 0.03}}, "top": {"r²SCAN+rVV10": {"a_b_c_A": [5.228, 5.07, 5.068], "volume_per_cation_site_A3": 33.58, "by_element": {"Ta": {"coordination": 5.3, "bond_A": 1.987, "bader_charge_e": 3.03}, "Hf": {"coordination": 6.3, "bond_A": 2.125, "bader_charge_e": 2.74}, "Zr": {"coordination": 6.4, "bond_A": 2.139, "bader_charge_e": 2.69}, "Ca": {"coordination": 7.5, "bond_A": 2.334, "bader_charge_e": 1.59}, "O": {"coordination": 3.1, "bond_A": 2.124, "bader_charge_e": -1.35}}, "mean_anion_shifts_from_fluorite_A": {"tetragonal_along_a": 0.295, "polar_along_c": -0.088, "antipolar_along_c": -0.071}}, "gap_eV": {"r²SCAN+rVV10": 4.4, "HSE06": 5.56}}}, "with the layers changing roles": {"motion": "The spacer layers turn polar as the polar ones turn into spacers. Halfway is the Pbcn structure, or the tetragonal one where the antipolar shift vanishes.", "barrier_meV_per_formula_unit": {"r²SCAN+rVV10": 93.5, "r²SCAN": 65.4, "PBEsol": 92.2, "HSE06": 49.3}, "HSE06_along_the_band": {"about": "The r²SCAN+rVV10 top is image 4, where the start is 0. HSE06 was run on each inner image whose r²SCAN+rVV10 energy over the start is positive and exceeds 80% of HSE06's at that top, and its highest counts as its top. Its own path wasn't relaxed.", "energy_by_image_meV_per_formula_unit": {"2": 31.5, "3": 49.3, "4": 45.3, "5": 27.7, "6": 14.0, "7": 23.2, "8": 32.6, "9": 40.4, "10": 26.9}}, "another_way": "In r²SCAN+rVV10 this band keeps an antipolar shift halfway, as the Pbcn structure does. A second band to the same state, begun by the tetragonal structure, has a barrier of 59.0 meV per formula unit. So this route's other values aren't for the lowest way to that state.", "polarisation_uC_per_cm2": {"r²SCAN+rVV10": 54.0, "r²SCAN": 52.0, "PBEsol": 54.5, "LDA": 56.9}, "steepest_slope_as_a_field_there_and_back_MV_per_cm": {"r²SCAN+rVV10": [15.2, 13.9], "r²SCAN": [12.1, 14.0], "PBEsol": [14.8, 13.7]}, "reversed_state's_energy_meV_per_formula_unit": {"r²SCAN+rVV10": 0.5, "r²SCAN": 0.4, "PBEsol": 0.5, "LDA": 0.7}, "no_field": "In LDA the band takes another way, or is too irregular for one.", "antipolar_shift_near_halfway_A": {"r²SCAN+rVV10": 0.38, "r²SCAN": 0.39, "PBEsol": 0.38, "LDA": 0.03}, "r²SCAN+rVV10": {"anions'_mean_travel_against_the_cations_A": 0.575, "effective_charge_of_an_anion_over_that_travel_e": -1.96, "images": {"charge_switched_uC_per_cm2": [0.0, 10.6, 23.1, 35.0, 45.1, 51.1, 54.3, 58.4, 62.5, 74.2, 86.3, 97.7, 108.0], "energy_meV_per_formula_unit": [0.0, 14.2, 50.8, 82.9, 93.6, 88.6, 83.9, 86.1, 87.9, 76.6, 47.1, 15.2, 0.5], "largest_force_left_eV_per_A": 0.04}}, "top": {"r²SCAN+rVV10": {"a_b_c_A": [5.545, 5.015, 5.141], "volume_per_cation_site_A3": 35.74, "by_element": {"Ta": {"coordination": 5.7, "bond_A": 1.991, "bader_charge_e": 3.05}, "Hf": {"coordination": 5.7, "bond_A": 2.083, "bader_charge_e": 2.73}, "Zr": {"coordination": 5.7, "bond_A": 2.094, "bader_charge_e": 2.7}, "Ca": {"coordination": 6.1, "bond_A": 2.279, "bader_charge_e": 1.59}, "O": {"coordination": 2.8, "bond_A": 2.084, "bader_charge_e": -1.35}}, "mean_anion_shifts_from_fluorite_A": {"tetragonal_along_a": 0.489, "polar_along_c": 0.055, "antipolar_along_c": 0.31}}, "gap_eV": {"r²SCAN+rVV10": 4.66, "HSE06": 5.8}}}, "across the cation planes": {"motion": "The threefold oxygens go on through a plane of cations, by the Pbcm structure. That moves charge the opposite way to the other two routes.", "barrier_meV_per_formula_unit": {"r²SCAN+rVV10": 144.6, "r²SCAN": 156.6, "PBEsol": 146.8, "LDA": 144.2, "HSE06": 175.5}, "polarisation_uC_per_cm2": {"r²SCAN+rVV10": 67.1, "r²SCAN": 68.5, "PBEsol": 66.9, "LDA": 66.5}, "steepest_slope_as_a_field_there_and_back_MV_per_cm": {"r²SCAN+rVV10": [16.0, 16.2], "r²SCAN": [16.9, 17.4], "PBEsol": [16.8, 17.2], "LDA": [17.2, 17.4]}, "reversed_state's_energy_meV_per_formula_unit": {"r²SCAN+rVV10": -0.6, "r²SCAN": -0.7, "PBEsol": -0.6, "LDA": -0.4}, "r²SCAN+rVV10": {"anions'_mean_travel_against_the_cations_A": 0.691, "effective_charge_of_an_anion_over_that_travel_e": -2.03, "images": {"charge_switched_uC_per_cm2": [0.0, 8.4, 19.6, 33.6, 49.7, 67.6, 85.4, 101.6, 115.2, 125.9, 134.3], "energy_meV_per_formula_unit": [0.0, 9.4, 40.3, 86.8, 128.0, 144.6, 127.5, 84.5, 38.8, 8.8, -0.6], "largest_force_left_eV_per_A": 0.03}}, "top": {"r²SCAN+rVV10": {"a_b_c_A": [5.275, 4.982, 4.983], "volume_per_cation_site_A3": 32.74, "by_element": {"Ta": {"coordination": 5.8, "bond_A": 2.001, "bader_charge_e": 3.02}, "Hf": {"coordination": 6.2, "bond_A": 2.113, "bader_charge_e": 2.72}, "Zr": {"coordination": 6.3, "bond_A": 2.134, "bader_charge_e": 2.68}, "Ca": {"coordination": 6.4, "bond_A": 2.298, "bader_charge_e": 1.58}, "O": {"coordination": 3.0, "bond_A": 2.104, "bader_charge_e": -1.34}}, "mean_anion_shifts_from_fluorite_A": {"tetragonal_along_a": 0.369, "polar_along_c": 0.627, "antipolar_along_c": 0.627}}, "gap_eV": {"r²SCAN+rVV10": 4.15, "HSE06": 5.21}}}}, "easiest_uniform_route": {"r²SCAN+rVV10": "by the tetragonal structure", "PBEsol": "by the tetragonal structure", "HSE06": "with the layers changing roles", "note": "r²SCAN+rVV10 counts the second band with the layers changing roles. The other methods have only the first bands."}, "lowest_free_path_found": {"search": "PET-MAD relaxed 14 paths, towards 3 reversed states. The one that was kept, by its r²SCAN+rVV10 top, began as the route across the cation planes, taken by single rows of oxygen. It has 3 high summits in PET-MAD, of which r²SCAN+rVV10 refined 1. No path began from the second, lower band with the layers changing roles, which might have led to a lower one.", "barrier_meV_per_formula_unit": {"r²SCAN+rVV10": 51.1, "r²SCAN": 55.4, "PBEsol": 51.0, "LDA": 50.8}, "PET-MAD": {"deepest_well_on_the_way_under_both_polar_states_meV_per_formula_unit": 11}, "r²SCAN+rVV10": {"barrier_eV_per_cell": 1.64, "barrier_over_the_lowest_uniform_one": 0.92, "rows_of_oxygen_at_the_top": {"under a fifth of the way": 5, "on their way": 3, "over four fifths of the way": 0}}, "top": {"r²SCAN+rVV10": {"a_b_c_A": [5.245, 5.009, 5.058], "volume_per_cation_site_A3": 33.23, "by_element": {"Ta": {"coordination": 6.6, "bond_A": 2.044, "bader_charge_e": 3.04}, "Hf": {"coordination": 6.7, "bond_A": 2.13, "bader_charge_e": 2.73}, "Zr": {"coordination": 6.5, "bond_A": 2.14, "bader_charge_e": 2.68}, "Ca": {"coordination": 6.8, "bond_A": 2.292, "bader_charge_e": 1.58}, "O": {"coordination": 3.3, "bond_A": 2.126, "bader_charge_e": -1.34}}, "mean_anion_shifts_from_fluorite_A": {"tetragonal_along_a": 0.353, "polar_along_c": 0.452, "antipolar_along_c": 0.454}}, "gap_eV": {"r²SCAN+rVV10": 4.25, "HSE06": 5.39}}}, "changes": {"from": "Hf0.5Zr0.5O2, stress-free", "the barrier to uniform reversal by the tetragonal structure, in meV per formula unit": {"r²SCAN+rVV10": -6.5, "r²SCAN": -7.1, "PBEsol": -5.8, "LDA": -5.3, "HSE06": -7.2, "methods_agree_on_the_sign": "yes"}, "the barrier to uniform reversal with the layers changing roles, in meV per formula unit": {"r²SCAN+rVV10": -4.8, "r²SCAN": -4.7, "PBEsol": -5.1, "HSE06": -5.0, "methods_agree_on_the_sign": "yes among these, but there is no value in LDA"}, "the barrier to uniform reversal across the cation planes, in meV per formula unit": {"r²SCAN+rVV10": -3.6, "r²SCAN": -5.2, "PBEsol": -5.6, "LDA": -4.1, "HSE06": -6.0, "methods_agree_on_the_sign": "yes"}, "the barrier on the lowest free path found, in meV per formula unit": {"r²SCAN+rVV10": -5.7, "r²SCAN": -6.0, "PBEsol": -5.3, "LDA": -5.1, "HSE06": -6.0, "methods_agree_on_the_sign": "yes"}, "the polarisation that reverses by the tetragonal structure, in μC/cm²": {"r²SCAN+rVV10": 0.2, "r²SCAN": 0.0, "PBEsol": 0.1, "LDA": 0.3, "methods_agree_on_the_sign": "too close to tell"}, "the polarisation that reverses across the cation planes, in μC/cm²": {"r²SCAN+rVV10": -0.2, "r²SCAN": 0.0, "PBEsol": -0.1, "LDA": -0.2, "methods_agree_on_the_sign": "too close to tell"}}, "r²SCAN+rVV10_structure_at_the_top_by_the_tetragonal_structure": {"cell_A": [[10.456, 0.0, 0.0], [0.0, 10.14, 0.0], [0.0, 0.0, 10.135]], "fractional_positions": {"Ta": "0.9888 0.0067 0.0298; 0.4916 0.4997 0.5241", "Hf": "0.9927 0.0036 0.5245; 0.0060 0.2474 0.7796; 0.9950 0.4969 0.5207; 0.0029 0.7454 0.2780; 0.2379 0.2490 0.5232; 0.2423 0.7485 0.5180; 0.5038 0.2519 0.2714; 0.5041 0.2437 0.7752; 0.4933 0.5013 0.0246; 0.5007 0.7408 0.2798; 0.7555 0.0055 0.7759; 0.7439 0.2520 0.0255; 0.7468 0.2472 0.5231; 0.7383 0.7471 0.0291", "Zr": "0.0091 0.2560 0.2733; 0.9929 0.5109 0.0297; 0.0092 0.7491 0.7734; 0.2531 0.0056 0.2740; 0.2541 0.9958 0.7711; 0.2518 0.2498 0.0268; 0.2520 0.4972 0.7718; 0.2485 0.7427 0.0221; 0.4936 0.9994 0.0254; 0.4933 0.0013 0.5234; 0.5079 0.7485 0.7721; 0.7475 0.9998 0.2770; 0.7498 0.4965 0.2737; 0.7589 0.5059 0.7767; 0.7519 0.7493 0.5264", "Ca": "0.2518 0.5037 0.2708", "O": "0.1464 0.1264 0.1471; 0.0984 0.1153 0.3964; 0.1462 0.1246 0.6517; 0.0930 0.1055 0.9023; 0.0972 0.3717 0.1299; 0.1405 0.3625 0.3955; 0.0879 0.3717 0.6424; 0.1631 0.3486 0.8765; 0.1301 0.6393 0.1429; 0.0960 0.6271 0.4058; 0.1539 0.6271 0.6490; 0.1021 0.6079 0.8913; 0.0769 0.8849 0.1370; 0.1542 0.8649 0.3812; 0.0956 0.8743 0.6357; 0.1623 0.8550 0.8801; 0.3993 0.1244 0.1512; 0.3478 0.1397 0.3961; 0.3971 0.1271 0.6482; 0.3505 0.1285 0.8957; 0.3623 0.3720 0.1307; 0.4157 0.3881 0.3917; 0.3374 0.3863 0.6241; 0.4100 0.3853 0.8778; 0.3979 0.6351 0.1401; 0.3634 0.6412 0.4068; 0.4079 0.6165 0.6489; 0.3526 0.6276 0.8936; 0.3318 0.8865 0.1306; 0.4056 0.8916 0.3794; 0.3467 0.8737 0.6366; 0.4102 0.8821 0.8842; 0.6484 0.1253 0.1486; 0.5983 0.1140 0.3951; 0.6488 0.1264 0.6508; 0.6012 0.1190 0.8982; 0.6022 0.3733 0.1390; 0.6567 0.3564 0.3839; 0.5816 0.3717 0.6310; 0.6584 0.3648 0.8836; 0.6413 0.6218 0.1512; 0.5978 0.6039 0.3997; 0.6513 0.6207 0.6451; 0.6040 0.6196 0.8984; 0.5866 0.8650 0.1369; 0.6543 0.8542 0.3817; 0.5970 0.8704 0.6343; 0.6620 0.8659 0.8836; 0.9001 0.1299 0.1441; 0.8488 0.1279 0.3982; 0.8979 0.1307 0.6489; 0.8498 0.1360 0.8989; 0.8483 0.3821 0.1354; 0.8996 0.3827 0.3850; 0.8361 0.3856 0.6319; 0.9104 0.3904 0.8828; 0.8863 0.6360 0.1496; 0.8492 0.6284 0.3962; 0.9029 0.6283 0.6475; 0.8530 0.6411 0.8984; 0.8335 0.8942 0.1261; 0.9016 0.8818 0.3891; 0.8465 0.8820 0.6431; 0.9177 0.8974 0.8886"}}, "notes_on_the_results": {"doubts": ["In LDA the band with the layers changing roles settled on another way than in r²SCAN+rVV10, so its top (56.0 meV per formula unit) isn't counted as this route's barrier."]}, "run_times": ["tighter r²SCAN+rVV10 relaxations of the phases in our DFT code, 15 runs (96 atoms): 65 to 146 s each on 8 vCPUs (AMD EPYC 9755, Intel Xeon 6975P-C).", "one route's r²SCAN+rVV10 relaxations and elastic bands in our DFT code, with starts and steps from PET-MAD, 5 runs (96 atoms): 580 to 1,582 s each on 8 vCPUs (AMD EPYC 9755, Intel Xeon 6975P-C).", "a search for paths with PET-MAD, and its r²SCAN+rVV10 saddles in our DFT code, 2 runs (96 atoms): 836 to 1,733 s each on 16 vCPUs (Intel Xeon 6975P-C).", "r²SCAN+rVV10 single points in our DFT code, with a search for lower electronic states and Bader charges (96 atoms): 2,128 s on 8 vCPUs (AMD EPYC 9755).", "the phases, bands and saddle relaxed again in r²SCAN, in our DFT code, with steps from PET-MAD (96 atoms): 2,533 s on 8 vCPUs (AMD EPYC 9755).", "tighter r²SCAN relaxations of the phases in our DFT code (96 atoms): 350 s on 8 vCPUs (AMD EPYC 9755).", "r²SCAN single points in our DFT code, with a search for lower electronic states (96 atoms): 880 s on 8 vCPUs (AMD EPYC 9755).", "the phases, bands and saddle relaxed again in PBEsol, in our DFT code, with steps from PET-MAD (96 atoms): 1,257 s on 8 vCPUs (AMD EPYC 9755).", "tighter PBEsol relaxations of the phases in our DFT code (96 atoms): 328 s on 8 vCPUs (Intel Xeon 6975P-C).", "PBEsol single points in our DFT code, with a search for lower electronic states (96 atoms): 294 s on 8 vCPUs (AMD EPYC 9755).", "the phases, bands and saddle relaxed again in LDA, in our DFT code, with steps from PET-MAD (96 atoms): 2,708 s on 8 vCPUs (AMD EPYC 9755).", "tighter LDA relaxations of the phases in our DFT code (96 atoms): 215 s on 8 vCPUs (AMD EPYC 9755).", "LDA single points in our DFT code, with a search for lower electronic states (96 atoms): 208 s on 8 vCPUs (AMD EPYC 9755).", "HSE06 single points in our DFT code, with a search for lower electronic states, 2 runs (96 atoms): 76 to 84 s each on one H100.", "r²SCAN+rVV10 single points in our DFT code, with a search for lower electronic states and Berry phases (96 atoms): 2,808 s on 8 vCPUs (AMD EPYC 9755).", "r²SCAN single points in our DFT code, with a search for lower electronic states and Berry phases (96 atoms): 2,574 s on 8 vCPUs (Intel Xeon 6975P-C).", "PBEsol single points in our DFT code, with a search for lower electronic states and Berry phases (96 atoms): 559 s on 8 vCPUs (AMD EPYC 9755).", "LDA single points in our DFT code, with a search for lower electronic states and Berry phases (96 atoms): 672 s on 8 vCPUs (AMD EPYC 9755).", "r²SCAN+rVV10 single points in our DFT code, with a search for lower electronic states, 3 runs (96 atoms): 200 to 310 s each on 8 vCPUs (AMD EPYC 9755)."]}